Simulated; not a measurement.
{"formula": "Y6Te3Se2", "space_group": "R-3m", "property": "electric field gradients and quadrupole couplings", "method": {"name": "r²SCAN+rVV10", "program": "dft", "known_error": "In our tests on 74 crystals, none a known magnet or with a U, 83 quadrupole couplings lay typically 10% from the measured ones, but small ones can be far off, and in four salts with nearly degenerate d orbitals Fe's Mössbauer splittings were mostly 1.6 to 3 times too large."}, "notes": ["The gradients are for atoms at rest. Vzz is the tensor's principal value of largest size. A site's number counts its element's sites in the structure's order.", "Spin–orbit coupling is left out, which can move the gradients at and beside Te. In our tests it moved some heavy elements' by next to nothing, and Bi's in Bi₂Se₃ by over half.", "The gradients are those of the magnetic state, whose order, uneven filling of the orbitals or slight distortion can give a site a gradient or an asymmetry that the structure's symmetry forbids. Where it makes a site's atoms differ, the largest is given."], "caution": "Some of these results are doubtful; see the notes after them.", "values": {"sites": {"Y1": {"Vzz_1e21_V_per_m2": 0.04}, "Y2": {"Vzz_1e21_V_per_m2": -1.23, "asymmetry": 0.0}, "Y3": {"Vzz_1e21_V_per_m2": -0.79, "asymmetry": 0.0}, "Te1": {"Vzz_1e21_V_per_m2": 6.65, "asymmetry": 0.0}, "Te2": {"Vzz_1e21_V_per_m2": 6.23, "asymmetry": 0.0}, "Se": {"Vzz_1e21_V_per_m2": -1.44, "asymmetry": 0.0, "Vzz_axis": "along c"}}}, "structure": {"cell": {"a": 4.128, "c": 62.264}, "sites": [["Y", "6c", 0, 0, 0.093], ["Y", "6c", 0, 0, 0.1893], ["Y", "6c", 0, 0, 0.3628], ["Te", "3a", 0, 0, 0], ["Te", "6c", 0, 0, 0.2722], ["Se", "6c", 0, 0, 0.4512]], "relaxed_in": "r²SCAN+rVV10", "starting_structure": "a calculated one from the Alexandria database"}, "ground_state": {"method": "r²SCAN+rVV10", "program": "dft", "energy_above_hull_meV_per_atom": 75, "magnetic_order": "ferromagnetic", "kind_of_order_is_decided_in_this_method": false}, "notes_on_the_results": {"notes": ["By Löwdin's projections, Se's p orbital along the axis of Vzz holds 1.55 electrons, and the two across it 1.54 each on average. These counts move charge from anions to cations, so they compare only between sites with like neighbours, and to about 0.03 electron. In our tests an imbalance of under 0.2 electron followed the gradient poorly.", "At Y1, Y2, Y3, Te1 and Te2, a coarser mesh of k-points may change the gradient by up to a quarter, or by 0.04 × 10²¹ V/m² where it is small.", "At Y1 the asymmetry comes out as 0.00. Only Vzz is given as a value, and it shows only that the gradient is near zero, since in a metal so small a one may be mostly the k-mesh's noise.", "The remaining notes are on the crystal's structure and ground state.", "The magnetic order is undecided, since the lowest states are too close to rank with confidence. DFT often gives a metal weak moments that the real one lacks, so this one's may not be real."]}, "run_times": {"this_property": ["r²SCAN+rVV10 single point with electric field gradients, 2 runs (11 atoms, spin-polarised): 51 s (625 k-points) and 51 s (361 k-points) on 16 vCPUs (Intel Xeon).", "r²SCAN+rVV10 single point (11 atoms, 361 k-points, spin-polarised): 34 s on 16 vCPUs (AMD EPYC).", "Together these used 36 vCPU-minutes."]}}